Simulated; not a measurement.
{"formula": "ZrFeRhSi2", "space_group": "I-4m2", "property": "relaxed structure and formation energy", "method": {"name": "r²SCAN", "program": "dft", "known_error": "On magnetic metals in our tests, it missed measured formation enthalpies by 0.08 eV per atom and volumes by 2% on average. Its competing phases and elements may have used any of our builds. Put on one zero, their energies agreed within 0.13 meV per atom in nine of ten, but about one magnetic run in fifty ended in another state."}, "notes": ["A learned potential took the relaxation's first steps, and DFT finished it. No distortion of lower symmetry was looked for, except any that an order of spins or orbitals brings, so the crystal may be unstable against one.", "The hull is built from a list of measured and predicted phases of these elements, in the same method. Most of those were relaxed by a learned potential and then loosely by DFT, which in a few left the potential's cell as it was.", "In our tests the cohesive energies of 22 transition metals missed by 0.4 eV per atom on average, and a compound carries its elements' errors in proportion.", "The states at the Fermi level are averaged over about 0.1 eV.", "Our list of phases has no other structure of this formula, so none was compared.", "r²SCAN puts the magnetic metals Cr, Fe and Co too low in energy beside many of their compounds, so one that has been made can seem unstable, most of all where that element is among its competing phases. In our tests, the formation energies of CoSb, Co₂P, Zr₂Co, HfCo₂, FeGe, FeSi and Cr₃Si lay about 0.1 to 0.2 eV per atom above measured ones, but those of Pt's alloys with Cr or Fe (CrPt₃, FePt, FePt₃ and Fe₃Pt) lay about as far below.", "r²SCAN can give a metal moments that are too large, or that the real one lacks, and can choose the wrong order."], "caution": "Some of these results are doubtful; see the notes after them.", "structure": {"cell": {"a": 3.868, "c": 9.845}, "sites": [["Zr", "2a", 0, 0, 0], ["Fe", "2c", 0, 0.5, 0.25], ["Rh", "2d", 0, 0.5, 0.75], ["Si", "4e", 0, 0, 0.3816]], "relaxed_in": "r²SCAN", "before_relaxation": {"source": "a calculated one from the Open Quantum Materials Database", "space_group": "I-4m2", "cell": {"a": 3.899, "c": 9.644}, "sites": [["Zr", "2a", 0, 0, 0], ["Fe", "2c", 0, 0.5, 0.25], ["Rh", "2d", 0, 0.5, 0.75], ["Si", "4e", 0, 0, 0.378]]}}, "values": {"formation_energy_eV_per_atom": -0.759, "energy_above_hull_meV_per_atom": 49, "cohesive_energy_eV_per_atom": 5.79, "band_gap_eV": 0.0, "states_at_fermi_level_per_eV_per_atom": 0.56, "unenhanced_sommerfeld_coefficient_mJ_per_K2_per_mol_of_atoms": 1.32, "density_g_per_cm3": 6.9, "volume_Å3_per_atom": 14.73, "magnetic_order": "antiferromagnetic", "kind_of_order_is_decided_in_this_method": true, "net_moment_μB_per_formula_unit": 0.0, "dimensions_of_bonding": 3, "is_polar": false, "nearest_neighbours_Å": {"Fe–Si": 2.33, "Rh–Si": 2.33, "Zr–Si": 2.97}, "neighbours": {"Zr": "8 Si at 2.97 Å, 4 Fe at 3.13 Å and 4 Rh at 3.13 Å", "Fe": "4 Si at 2.33 Å, 4 Rh at 2.74 Å and 4 Zr at 3.13 Å [distorted cuboctahedron]", "Rh": "4 Si at 2.33 Å, 4 Fe at 2.74 Å and 4 Zr at 3.13 Å [distorted cuboctahedron]", "Si": "2 Fe at 2.33 Å, 2 Rh at 2.33 Å, 1 Si at 2.33 Å and 4 Zr at 2.97 Å"}, "shortest_distances_of_other_pairs_Å": {"Zr–Zr": 3.87, "Fe–Fe": 3.87, "Rh–Rh": 3.87}, "lowest_mixture_of_other_formulas": [{"formula": "ZrFe2Si2", "space_group": "I4/mmm", "share_of_atoms": 0.5, "formation_energy_eV_per_atom": -0.563, "structure_is_from": "the Materials Project"}, {"formula": "ZrRh2Si2", "space_group": "I4/mmm", "share_of_atoms": 0.5, "formation_energy_eV_per_atom": -1.053, "structure_is_by_analogy": true}], "energy_above_that_mixture_meV_per_atom": 49}, "notes_on_the_results": {"notes": ["The formation energy is relative to ω-Zr (lower in r²SCAN than its usual form), ferromagnetic bcc Fe, fcc Rh and diamond Si.", "In its magnetic order, a distortion strains the crystal by up to 1.2% and shifts atoms by up to 0.06 Å, which is averaged out in the structure that is given."]}, "run_times": {"relaxation_and_ground_state": ["The learned potential PET-OMat, first guess at the structure, which DFT may not use (5 atoms): 8 s on 4 vCPUs (AMD EPYC).", "r²SCAN single point, 19 runs: from 6 s (5 atoms, 576 k-points, light settings) to 55 s (10 atoms, 600 k-points, spin-polarised) on 4 vCPUs (AMD EPYC), summing to 6.6 min.", "r²SCAN single point, 5 runs (10 atoms, spin-polarised): from 11 s (288 k-points, light settings) to 59 s (600 k-points) on 16 vCPUs, summing to 2.4 min.", "r²SCAN relaxation, 5 runs (5 atoms, 512 k-points): from 13 s (6 steps) to 50 s (spin-polarised, 10 steps) on 4 vCPUs (AMD EPYC), summing to 3.0 min.", "r²SCAN relaxation, 6 runs (10 atoms, spin-polarised): from 18 s (240 k-points, 8 steps) to 53 s (256 k-points, 8 steps) on 16 vCPUs, summing to 3.8 min.", "r²SCAN single point with band energies (10 atoms, 768 k-points, bands at 432 k-points, spin-polarised): 62 s on 16 vCPUs (AMD EPYC).", "Together these used 2.6 vCPU-hours."]}}